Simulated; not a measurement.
{"formula": "Cs3RbOCl2", "space_group": "Immm", "property": "refractive index and optical absorption", "method": {"name": "r²SCAN+rVV10 by independent particles, moved to HSE06's gap, without excitons, local fields, phonons or spin–orbit coupling", "program": "dft", "known_error": "In our tests on 54 crystals with direct gaps over 1.2 eV, it missed the refractive index measured below the gap by 3% on average, while Abbe numbers were about a quarter too high, and absorption near the edge was often only half the measured."}, "notes": ["The onsets share the error of HSE06's gap. In our tests on 150 semiconductors to which it gave 1 to 4 eV, HSE06 missed the measured gap by 0.3 eV on average, and was up to about 1 eV too narrow in ionic ones."], "caution": "Some of these results are doubtful; see the notes after them.", "values": {"refractive_index_at_long_wavelengths": 1.63, "electronic_permittivity": 2.65, "refractive_index_at_589_nm": 1.66, "refractive_index_at_589_nm_by_polarisation": {"along a": 1.62, "along b": 1.63, "along c": 1.73}, "birefringence_at_long_wavelengths": 0.081, "birefringence_at_589_nm": 0.103, "abbe_number": null, "onset_of_direct_absorption_at_1_per_μm_eV": 3.4, "onset_above_band_gap_eV": 1.71, "onset_of_direct_absorption_at_10_per_μm_eV": 6.14, "direct_absorption_at_589_nm_per_μm": 0.083, "efficiency_of_an_ideal_solar_cell_0.5_μm_thick_by_direct_absorption_percent": 5.4}, "structure": {"cell": {"a": 5.406, "b": 5.592, "c": 17.289}, "sites": [["Cs", "2a", 0, 0, 0], ["Cs", "4j", 0.5, 0, 0.3409], ["Rb", "2c", 0.5, 0.5, 0], ["O", "2d", 0.5, 0, 0.5], ["Cl", "4j", 0.5, 0, 0.135]], "relaxed_in": "r²SCAN+rVV10", "starting_structure": "a calculated one from the Alexandria database"}, "ground_state": {"method": "r²SCAN+rVV10", "program": "dft", "energy_above_hull_meV_per_atom": 58, "magnetic_order": "none"}, "notes_on_the_results": {"notes": ["Every transition is moved up by 0.91 eV, which makes the least direct gap 1.69 eV, as in HSE06. That is also its band gap.", "The transition across r²SCAN+rVV10's least direct gap, at Γ, is weak: its Kane energy 2|p|²/m is 0.01 eV, as a mean over polarisations (0.00 along a, 0.04 along b and 0.00 along c). No transition at that point up to 3.0 eV higher has a mean Kane energy of 1 eV.", "Direct absorption that is under 1 per μm, but can still matter in a thick piece, begins at the least direct gap of 1.69 eV.", "Some polarisation reaches 1 per μm at 2.54 eV, and at 4.07 eV all of them do, a spread of 1.53 eV. By axis, it is first reached at 4.04 eV along a, 4.07 eV along b and 2.54 eV along c.", "Up to 9 eV, the mean ε₂, smoothed by 0.1 eV, has peaks of 2.1 at 7.6 eV and 3.1 at 8.7 eV.", "Light of 589 nm lies above the direct gap, so the index there is the real part of a complex one, which we haven't tested and which can change fast with the wavelength. The mean index rises by 0.0316 from 656 to 486 nm, for an Abbe number of 20.9, which doesn't count, since the crystal absorbs at or near those wavelengths.", "Sunlight (AM1.5G) offers 22.9 mA/cm² above the band gap of 1.69 eV, of which a film 500 nm thick on a mirror, with no reflection at its front, absorbs 4.4. With only the radiative loss of a perfect absorber with that gap, a film's efficiency would be 5.4%. That is as uncertain as the absorption near the edge.", "The shift exceeds the gap that it corrects, so the strength of the absorption near the edge is uncertain.", "The remaining notes are on the crystal's structure and ground state.", "At its size, the gap in r²SCAN+rVV10 is typically 20 to 40% too narrow, by our tests, and can be under half the real one."]}, "run_times": {"this_property": ["HSE06 single point with band energies (7 atoms, 64 k-points, bands at 1 k-point): 16 s on 16 vCPUs (Intel Xeon).", "r²SCAN+rVV10 single point with independent-particle optics (7 atoms, 147 k-points, 73 bands, k·p interpolation between the k-points): 39 s on 4 vCPUs (Intel Xeon).", "r²SCAN+rVV10 single point with independent-particle optics (7 atoms, 147 k-points, 1 k-point for the optics, 13 empty bands): 44 s on 4 vCPUs (Intel Xeon).", "Together these used 9.8 vCPU-minutes."]}}